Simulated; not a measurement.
{"formula": "Co2Al9", "space_group": "P2_1/c", "property": "core-level shift in X-ray photoemission", "of": {"line": "Al 2p", "reference": "aluminium, in space group 225"}, "method": {"name": "r²SCAN without spin–orbit coupling, with a core electron lifted to the Fermi level on one atom in a supercell of 44 atoms, and the valence electrons relaxed (ΔSCF). Our own script subtracts the reference crystal's result", "program": "VASP 6.6.1", "known_error": "In our tests on 43 lines of metals it missed the measured shifts by 0.3 eV on average, and Pd's and Pt's in intermetallics were about 0.6 too high."}, "notes": ["The sites of Al are numbered as the structure lists them, and a value without a site is the mean over its atoms.", "A positive shift is a higher binding energy than the reference's. The initial-state part is from the level's depth in the ground state, and the screening part is positive where the hole is screened less well than in the reference. Satellites, vibrations and surfaces are left out.", "The level's depth is from the crystal's own cell, and the screening part from two runs of the supercell with the same settings, with the hole and without. There the hole's atom is a species of its own, and the others may have softer PAW files.", "The reference was calculated at its measured structure."], "structure": {"cell": {"a": 6.144, "b": 6.234, "c": 8.473, "beta": 95.11}, "sites": [["Co", "4e", 0.2636, 0.1179, 0.8335], ["Al", "2a", 0, 0, 0], ["Al", "4e", 0.0874, 0.71, 0.2296], ["Al", "4e", 0.216, 0.1141, 0.5435], ["Al", "4e", 0.3905, 0.6915, 0.4972], ["Al", "4e", 0.4068, 0.0362, 0.267]], "relaxed_in": "r²SCAN", "starting_structure": "a calculated one from the Materials Project"}, "values": {"binding_energy_from_the_fermi_level_eV": 72.41, "binding_energy_shift_eV": -0.29, "initial_state_part_eV": -0.48, "screening_part_eV": 0.19, "binding_energy_from_the_fermi_level_by_site_eV": {"Al1": 72.39, "Al2": 72.45, "Al3": 72.46, "Al4": 72.32, "Al5": 72.43}, "binding_energy_shift_by_site_eV": {"Al1": -0.31, "Al2": -0.25, "Al3": -0.24, "Al4": -0.38, "Al5": -0.27}, "initial_state_part_by_site_eV": {"Al1": -0.56, "Al2": -0.46, "Al3": -0.43, "Al4": -0.55, "Al5": -0.44}, "screening_part_by_site_eV": {"Al1": 0.25, "Al2": 0.2, "Al3": 0.19, "Al4": 0.17, "Al5": 0.18}, "counted_from": "the Fermi level", "reference_counted_from": "the Fermi level"}, "ground_state": {"method": "r²SCAN", "program": "our DFT code", "energy_above_hull_meV_per_atom": 0, "magnetic_order": "none"}, "run_times": {"this_property": ["VASP, r²SCAN ground state with its core levels, 2 runs: 12 s (1 atom, 23×23×23 k-mesh) and 5.8 min (22 atoms, 280 k-points) on 16 vCPUs (AMD EPYC).", "VASP, r²SCAN ΔSCF core-level binding energy from a ground state and a core-hole run, 6 runs: from 77 s (27 atoms, 4×4×4 k-mesh) to 7.8 min (44 atoms, 36 k-points) on 16 vCPUs, summing to 36 min.", "Together these used 11 vCPU-hours.", "Its runs, timed or not, include those on its reference."]}}